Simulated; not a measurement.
{"formula": "NaLiB2N2H10", "space_group": "P-1", "property": "point defect", "of": {"defect": "S on N's site", "site": ["N", "2i", 0.1078, 0.7573, 0.1429]}, "method": {"name": "r²SCAN supercell at one k-point, searched from several starting structures in PBEsol, relaxed in VASP, given its energies by single points in our DFT code, corrected for its size, and set against HSE06's band edges", "program": "VASP 6.6.1 for the supercells' structures, with our DFT code for their energies, our DFT code for the band edges and the permittivity, and pydefect 0.10.1 for the correction", "known_error": "Twenty donors' levels were 0.15 eV from measured ones on average, but the seven deeper than 0.1 eV were 0.4 off and the worst 1.4; formation energies were 0.5 eV off for Schottky and Frenkel pairs, nearly all in halides, and a like calculation of neutral oxygen vacancies was 0.8 eV off. All those tests but the oxygen vacancies' had VASP's energies for the supercells, and not our DFT code's. The cells weren't relaxed again in our DFT code, which would usually change the energies only slightly."}, "notes": ["Charges from +1 to −1 were calculated, in a supercell of 128 atoms whose images lie 10.0 Å apart. There, at one mean-value k-point, away from Γ, VASP relaxed eleven defect structures with PBEsol, and then, with r²SCAN, the best at each charge that the defect held. A relaxation stops, often at its first step in the second functional, once it is predicted to gain under 4 meV more in the first or 8 meV in the second, and that gain is counted. One that runs out of steps may have up to 50 meV left. The size correction (after Kumagai and Oba) uses a static permittivity of 3.9 to 5.5 by axis. Of two sites it is on the one that is lowest at a charge of +1, by 0.01 eV in PBEsol. Its other charges were started only there, and on another site its levels may differ.", "The remaining notes are on the crystal's structure and ground state.", "The gap in r²SCAN is typically 20 to 30% too narrow, by our tests."], "caution": "Some of these results are doubtful; see the notes after them.", "structure": {"cell": {"a": 5.056, "b": 7.147, "c": 8.777, "alpha": 102.55, "beta": 101.36, "gamma": 109.6}, "sites": [["Na", "2i", 0.1476, 0.268, 0.4813], ["Li", "2i", 0.4907, 0.061, 0.8697], ["B", "2i", -0.0366, 0.8717, 0.2478], ["B", "2i", 0.3551, 0.6894, 0.6967], ["N", "2i", 0.1078, 0.7573, 0.1429], ["N", "2i", 0.4883, 0.2214, 0.1163], ["H", "2i", 0.0452, 0.9756, 0.7941], ["H", "2i", -0.0232, 0.6825, 0.0262], ["H", "2i", 0.0974, 0.5725, 0.6704], ["H", "2i", 0.1159, 0.9365, 0.3904], ["H", "2i", 0.1325, 0.6419, 0.1868], ["H", "2i", 0.2677, 0.1704, 0.0979], ["H", "2i", 0.2911, 0.2366, 0.7577], ["H", "2i", 0.3625, 0.8316, 0.6373], ["H", "2i", 0.4738, 0.5898, 0.6231], ["H", "2i", 0.5394, 0.341, 0.0678]], "relaxed_in": "r²SCAN", "starting_structure": "a calculated one from the Open Quantum Materials Database"}, "values": {"host_band_gap_eV": 5.56, "stable_charges": [1, -1], "transition_levels": [{"charges": "+1/-1", "above_valence_band_eV": 3.83, "below_conduction_band_eV": 1.73}], "formation_energy_with_fermi_level_at_valence_band_top_eV": {"+1": -0.3, "0": 4.21, "-1": 7.36}, "formation_energy_with_fermi_level_in_mid_gap_eV": 2.48, "growth_for_these_energies": {"chemical_potentials_from_elements_at_0_K_eV": {"S": -2.69, "N": -1.28}, "in_equilibrium_with": ["the phases into which the crystal would decompose, in its place", "solid BN from the Materials Project", "solid NH₃ from the Materials Project", "solid LiNH₂ from the Materials Project", "solid Li(NH₃)BH₄ from the Materials Project", "solid Li₂S from the Materials Project"]}}, "ground_state": {"method": "r²SCAN", "program": "our DFT code", "energy_above_hull_meV_per_atom": 34, "magnetic_order": "none"}, "notes_on_the_results": {"notes": ["Aligned by the mean electrostatic potential, HSE06's valence-band top lies 0.64 eV below r²SCAN's, and its conduction-band bottom 0.32 eV above r²SCAN's, whose gap is 4.59 eV with the supercell's settings. Unless it is said below, a deep level stays put while those edges move, so its depth changes by that edge's shift.", "The formation energies and levels are from single points in our DFT code with r²SCAN, at the same k-point, on the structures that VASP relaxed: the perfect cell's and the defect's at charges of +1, 0 and −1. The elements' energies are our DFT code's too, as the chemical potentials are. The structures, the spins and the orbitals that decide which states count are VASP's. So are r²SCAN's own gap and band edges above.", "The level (+1/−1) takes more than one electron at once (negative U), and there the charge 0 lies 0.67 eV higher.", "At a charge of +1, it has 1 H at 1.34 Å, where N had 2 H at 1.02 Å (of which 1 H is now 3.37 Å away), and lies 0.4 Å off the site, and one H atom has moved 3.2 Å away from the defect's site. At a charge of −1, it has 1 H at 1.33 Å, where N had 2 H at 1.02 Å (of which 1 H is now 3.35 Å away), and one H atom has moved 3.0 Å away from the defect's site.", "By these energies the crystal can't form from H₂ and N₂ at 1000 K and 1 bar (−0.71 eV for H and −1.03 eV for N), so, of the growths that its competing phases allow, the one that needs the least of those gases is taken, whether or not it is the best. These energies put the crystal 34 meV per atom above its competing phases of other formulas, so it is taken as level with them, which narrows the chemical potentials' range or fixes them.", "With the Fermi level less than 0.30 eV above the valence-band top its energy is below zero, so it would form until it had pushed the Fermi level back. The supercell's shape and volume were held, and the strain around this S reaches its images, so the formation energies may be too high or too low.", "Only the nearest neighbours are listed, so longer bonds may be left out. HSE06 often makes so wide a gap too narrow, by a few tenths of an eV or, in the widest, by over 2 eV, so levels may lie further from one edge or both than is given, and one just inside the true gap may be missed. The edges' error also passes into the formation energies of charged states, and of those with a shallow or localised carrier.", "The remaining notes are on the crystal's structure and ground state.", "Learned potentials relaxed some other structures of this formula and put them higher, and DFT didn't calculate them, so one may still be lower."]}, "run_times": {"this_property": ["Our DFT code, r²SCAN single point (32 atoms, 48 k-points): 3 s on 16 vCPUs (AMD EPYC).", "Our DFT code, HSE06 single point with band energies (32 atoms, 24 k-points, bands at 1 k-point): 50 s on 16 vCPUs (Intel Xeon).", "Our DFT code, r²SCAN single point with band energies (32 atoms, 72 k-points, bands at 4 k-points): 7 s on 16 vCPUs (Intel Xeon).", "Our DFT code, r²SCAN DFPT Γ-point phonons, permittivity and Born charges with their ground state (32 atoms, 48 k-points, further k-points of its own for the field's response): 49 s on 16 vCPUs (AMD EPYC).", "pydefect, finite-size charge corrections, 10 runs: 2 to 3 s each on 4 vCPUs, summing to 21 s.", "Our DFT code, r²SCAN single point, 4 runs (128 atoms, 1 k-point): from 30 s (charged cell) to 97 s on 4 vCPUs (Intel Xeon), summing to 3.6 min.", "Its runs, timed or not, include those on the perfect crystal, and any on an element, but not those behind its hull of competing phases."]}}